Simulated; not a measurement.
{"formula": "TbNiSb2", "space_group": "P4/nmm", "property": "optical response and colour of a metal", "method": {"name": "r²SCAN", "program": "our DFT code", "known_error": "In our tests on 21 metals, its reflectance near 633 nm missed the measured one by 4 percentage points in the median, but by 19 to 28 in copper, TiN and AuAl₂, and in an earlier test by 38 in VN."}, "notes": ["The spectrum is that of independent particles, without local fields or spin–orbit coupling. The free electrons' damping isn't calculated, but taken as 0.1 eV. The transitions between bands are smeared by 0.1 eV, and their lifetimes, which would smooth peaks and dips, are left out.", "A reflectance is a flat surface's at normal incidence, and the colour is that of its mirror reflection in daylight. They and ε are means over polarisations. The film is free-standing and has that mean ε, and the sunlight is AM1.5G. The sphere is far smaller than the wavelength, and a value for a range is a mean over photon energy. The dip is the lowest clear local minimum from 390 to 750 nm, and its place is only rough.", "The 4f electrons of Tb are held in the core, so every transition from or to them is missing.", "The lowest plasmon is taken as the first energy at which ε₁ rises through zero with an ε₂ under 2, or under 5 if that zero is sharp. The strongest peak of energy loss can lie far higher. Over 8 eV ε₁ often grazes zero, so the plasmon can be many eV wide, and another zero could have counted. Its energy hasn't been tested against measurement.", "The remaining notes are on the crystal's structure and ground state.", "Tb is calculated as trivalent, with its 4f electrons held in the core, so their moment and levels are left out. Its PAW file is pslibrary's, regenerated with an added f projector that was set by agreement with VASP.", "The ground state's values with spin–orbit coupling are our DFT code's without it, plus the changes that VASP finds in r²SCAN, since our DFT code can't add it with our PAW files that hold 4f electrons in the core."], "values": {"unscreened_plasma_energy_of_free_electrons_eV": 4.21, "least_unscreened_plasma_energy_over_polarisations_eV": 2.53, "polarisation_of_plasmon_and_onset": "across c", "lowest_plasmon_eV": 16.19, "interband_onset_eV": null, "reflectance_percent": {"450 nm": 53, "550 nm": 41, "633 nm": 49, "650 nm": 51}, "permittivity_at_633_nm": {"ε1": -1.6, "ε2": 9.1}, "dip_in_reflectance": {"wavelength_nm": 560, "reflectance_percent": 41}, "interband_ε2": {"0.5 eV": 97, "0.75 eV": 53, "1 eV": 30, "1.25 eV": 23, "1.5 eV": 14, "2 eV": 8.9, "3 eV": 10, "5 eV": 8.9}, "plasmonic_quality_−ε1/ε2_at_633_nm": 0.18, "colour_CIELAB": {"L*": 72, "a*": 5, "b*": -9, "C*": 10}, "sunlight_absorbed_by_an_opaque_piece_percent": 40, "daylight_through_a_10_nm_film_percent": 36, "width_of_hyperbolic_range_eV": 0.0, "absorption_of_a_small_sphere_in_water_um2_per_um3": {"400 to 700 nm": 18, "700 to 1350 nm": 6.1}, "mean_interband_ε2_from_800_to_2500_nm": 38}, "structure": {"origin_choice": 2, "cell": {"a": 4.337, "c": 9.461}, "sites": [["Tb", "2c", 0.25, 0.25, 0.2389], ["Ni", "2a", 0.75, 0.25, 0], ["Sb", "2b", 0.75, 0.25, 0.5], ["Sb", "2c", 0.25, 0.25, 0.8629]], "relaxed_in": "r²SCAN", "starting_structure": "a calculated one from the Materials Project"}, "ground_state": {"method": "r²SCAN", "program": "our DFT code", "energy_above_hull_meV_per_atom": 58, "magnetic_order_without_4f_moments": "none"}, "notes_on_the_results": {"notes": ["The free electrons' plasma energy is 4.21 eV (4.8 across c and 2.5 along c). The plasmon is given for light polarised across c, where the crystal conducts best. That polarisation's ε₁ first rises through zero at 2.18 eV, but with an ε₂ of 11 that is too damped to count as a plasmon. The lowest zero that is sharp, or has little loss, is the plasmon at 16.19 eV.", "Up to 8 eV, the mean ε₂ of the transitions between bands has a local peak of 18 at 2.5 eV. For light polarised across c, the ε₂ of the transitions between bands is already over 1 at 0.3 eV, the lowest energy that is looked at, so no onset is given. A clear window, in which it stays under 1 just above the plasmon, is looked for only where the plasmon lies under 5 eV.", "At 633 nm, by axis, ε is −5.6 + 9.8i across c and 6.3 + 7.8i along c. Depending on the polarisation, it reflects 57% across c and 32% along c, a contrast of 25 points.", "Between 0.5 and 5 eV, a small sphere of it in water absorbs with its most prominent peak at 2.05 eV, where its cross-section for each volume is 18 μm² per μm³ and ε is −3.3 + 9.7i for the polarisation that absorbs most. By 5 eV that cross-section has risen further, to 50. The sphere's plasmon needs ε₁ near −3.5 and a small ε₂.", "From 2.48 eV to 4.55 eV, ε₁ is negative for one polarisation and positive for another, and that is the widest of several such stretches. But to count as hyperbolic it has to be larger in size than ε₂ in both, and no such range is 0.05 eV wide. Within that stretch it comes nearest at 2.70 eV, where ε is −7.5 + 14i across c and 6.1 + 12i along c."]}, "run_times": {"this_property": ["Our DFT code, r²SCAN single point with independent-particle optics (8 atoms, 384 k-points, 71 empty bands): 18 min on 4 vCPUs (AMD EPYC)."]}}